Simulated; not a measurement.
{"formula": "MgMnPt2", "space_group": "P4/mmm", "property": "orbital make-up of the electronic states", "method": {"name": "r²SCAN, with Löwdin's projections of the states", "program": "our DFT code", "known_error": "In our tests on 61 crystals, our DFT code and VASP agreed within 0.05 eV on a centre and 1 point on a share nine times in ten, but another choice of orbitals often changes a share by 10 to 60% of itself, and typically moves a centre by 0.1 eV, or by 0.3 for an early metal's d and 0.7 for a metal's p."}, "notes": ["Our DFT code projects the states on free atoms' orbitals, made orthogonal by Löwdin's method, and our own script averages over energy, so counts and shares are approximate.", "A shell's centre is the mean energy of the middle 80% of its filled states, over all its element's atoms, and its marks are the means around their 10% and 90% points. Its count includes its share of the bonds, so a formally empty shell has one too.", "Energies are from the Fermi level, and states are counted down to −12 eV. A shell may have gaps between its marks, so its centre is a mean and needn't be a level. Weight in a distant band can pull a mark far out, and the centre too.", "Densities of states are of both spins, and are converged to about 5%, except beside narrow peaks and in dips. Those at the Fermi level are averaged over about 0.1 eV, so beside a steep edge they take in its tail.", "These states are calculated without spin–orbit coupling, which would split Pt 5d.", "The remaining notes are on the crystal's structure and ground state.", "r²SCAN can give a metal moments that are too large, or that the real one lacks, and can choose the wrong order."], "caution": "Some of these results are doubtful; see the notes after them.", "values": {"filled_shells": {"Mn 3d": {"electrons_per_atom": 5.5, "centre_eV": -3.01, "lower_mark_eV": -5.0, "upper_mark_eV": -1.3}, "Pt 5d": {"electrons_per_atom": 9.3, "centre_eV": -3.41, "lower_mark_eV": -5.2, "upper_mark_eV": -1.6}}, "states_at_the_fermi_level_per_eV_per_atom": 0.26, "mean_states_per_eV_per_atom_in_ranges_from_the_fermi_level": {"−1.5 to 0 eV": 0.56, "−0.3 to 0 eV": 0.26, "0 to 0.3 eV": 0.26, "0 to 1.5 eV": 0.33}, "shares_at_the_fermi_level_percent": {"Pt 5d": 28, "Mn 3d": 16, "the rest": 56}, "states_at_the_fermi_level_per_eV_per_atom_of_its_element": {"Mn 3d": 0.17, "Pt 5d": 0.14}}, "structure": {"cell": {"a": 4.134, "c": 3.542}, "sites": [["Mg", "1a", 0, 0, 0], ["Mn", "1c", 0.5, 0.5, 0], ["Pt", "2e", 0, 0.5, 0.5]], "relaxed_in": "r²SCAN", "starting_structure": "a calculated one from the Alexandria database"}, "ground_state": {"method": "r²SCAN", "program": "our DFT code", "energy_above_hull_meV_per_atom": 24, "magnetic_order": "antiferromagnetic"}, "notes_on_the_results": {"notes": ["Within 1.5 eV of the Fermi level the density of states, per eV and atom and averaged over about 0.1 eV, is highest (1.16) at −1.45 eV. Within 1.5 eV of the Fermi level it is lowest (0.23) at +0.75 eV.", "The rest of the states lies in shells that aren't named, such as most elements' outer s, or in no orbital, as between the atoms. At the Fermi level it is so large that the named shells are a poor description. Most metals' empty p shells aren't projected on, so their neighbours' counts and shares take in part of that weight."]}, "run_times": {"this_property": ["Our DFT code, r²SCAN single point with density of states (8 atoms, 360 k-points, 2,299-point k-mesh for the density of states, spin-polarised): 45 s on 16 vCPUs (Intel Xeon)."]}}